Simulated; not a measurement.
{"formula": "MgPt6Zn5", "space_group": "Immm", "property": "relaxed structure and formation energy", "method": {"name": "r²SCAN", "program": "our DFT code", "known_error": "On alloys and other crystals with few anions or none in our tests, it missed measured formation enthalpies by 0.05 eV per atom and volumes by 1.5% on average. Its competing phases and elements may have used any of our builds. Put on one zero, their energies agreed within 0.13 meV per atom in nine of ten, but about one magnetic run in fifty ended in another state."}, "notes": ["A learned potential took the relaxation's first steps, and DFT finished it. No distortion of lower symmetry was looked for, except any that an order of spins or orbitals brings, so the crystal may be unstable against one.", "The values with spin–orbit coupling rest on a further run, with no atom moved. All the others leave it out. In our tests on six compounds, our DFT code and VASP differed by 0.01 eV per atom on average in the coupling's effect on the formation energy.", "The hull is built from a list of measured and predicted phases of these elements, in the same method. Most of those were relaxed by a learned potential and then loosely by DFT, which in a few left the potential's cell as it was.", "In our tests the cohesive energies of 22 transition metals missed by 0.4 eV per atom on average, and a compound carries its elements' errors in proportion.", "The states at the Fermi level are averaged over about 0.1 eV.", "A label such as Pt1 counts that element's sites, in the structure's order.", "The formation energy is relative to hcp Mg, fcc Pt and hcp Zn.", "Our list of phases has no other structure of this formula, so none was compared."], "values": {"formation_energy_eV_per_atom": -0.684, "energy_above_hull_meV_per_atom": 0, "cohesive_energy_eV_per_atom": 4.28, "band_gap_eV": 0.0, "states_at_fermi_level_per_eV_per_atom": 0.22, "unenhanced_sommerfeld_coefficient_mJ_per_K2_per_mol_of_atoms": 0.52, "density_g_per_cm3": 14.69, "volume_Å3_per_atom": 14.33, "magnetic_order": "none", "formation_energy_with_spin_orbit_eV_per_atom": -0.65, "band_gap_with_spin_orbit_eV": 0.0, "states_at_fermi_level_with_spin_orbit_per_eV_per_atom": 0.23, "dimensions_of_bonding": 3, "is_polar": false, "nearest_neighbours_Å": {"Pt–Zn": 2.64, "Mg–Pt": 2.7}, "neighbours": {"Mg": "8 Pt (4 at 2.70 and 4 at 2.71 Å) and 4 Zn at 2.84 Å [cuboctahedron]", "Pt1": "6 Zn (2 at 2.64, 2 at 2.66 and 2 at 2.68 Å), 2 Mg at 2.71 Å and 4 Pt at 2.88 Å [cuboctahedron]", "Pt2": "7 Zn at 2.65 to 2.69 Å, 1 Mg at 2.70 Å and 4 Pt (2 at 2.85 and 2 at 2.88 Å) [cuboctahedron]", "Zn1": "8 Pt (4 at 2.64 and 4 at 2.67 Å) and 4 Zn at 2.89 Å [cuboctahedron]", "Zn2": "8 Pt (4 at 2.65 and 4 at 2.66 Å) and 4 Zn (2 at 2.87 and 2 at 2.89 Å) [cuboctahedron]", "Zn3": "8 Pt (2 at 2.67, 2 at 2.68 and 4 at 2.69 Å), 2 Mg at 2.84 Å and 2 Zn at 2.87 Å [cuboctahedron]"}, "lowest_mixture_of_other_formulas": [{"formula": "MgPt4Zn3", "space_group": "I4/mmm", "share_of_atoms": 0.667, "formation_energy_eV_per_atom": -0.71, "structure_is_from": "Alexandria"}, {"formula": "PtZn", "space_group": "P4/mmm", "share_of_atoms": 0.333, "formation_energy_eV_per_atom": -0.632, "structure_is_from": "the Materials Project"}], "energy_above_that_mixture_meV_per_atom": 0}, "structure": {"cell": {"a": 4.053, "b": 6.974, "c": 12.17}, "sites": [["Mg", "2a", 0, 0, 0], ["Pt", "4h", 0, 0.2419, 0.5], ["Pt", "8l", 0, 0.2541, 0.1679], ["Zn", "2d", 0.5, 0, 0.5], ["Zn", "4i", 0, 0, 0.3306], ["Zn", "4j", 0.5, 0, 0.1636]], "relaxed_in": "r²SCAN", "before_relaxation": {"source": "a calculated one from the Alexandria database", "space_group": "Immm", "cell": {"a": 4.112, "b": 7.061, "c": 12.229}, "sites": [["Mg", "2a", 0, 0, 0], ["Pt", "4h", 0, 0.2428, 0.5], ["Pt", "8l", 0, 0.254, 0.1678], ["Zn", "2d", 0.5, 0, 0.5], ["Zn", "4i", 0, 0, 0.3306], ["Zn", "4j", 0.5, 0, 0.1637]]}}, "notes_on_the_results": {"notes": ["The relaxed crystal is itself among the listed phases, one from Alexandria.", "No lower state came from starting with parallel spins."]}, "run_times": {"relaxation_and_ground_state": ["The learned potential PET-MAD, first guess at the structure, which DFT may not use (12 atoms): 14 s on 4 vCPUs (AMD EPYC).", "Our DFT code, r²SCAN single point, 5 runs (12 atoms): from 13 s (192 k-points, light settings) to 26 s (480 k-points) on 4 vCPUs (AMD EPYC), summing to 99 s.", "Our DFT code, r²SCAN relaxation, 2 runs (12 atoms): 16 s (480 k-points, 4 steps) and 17 s (243 k-points, 7 steps) on 16 vCPUs (AMD EPYC).", "Our DFT code, r²SCAN single point with band energies (12 atoms, 300 k-points, bands at 192 k-points): 13 s on 16 vCPUs (AMD EPYC).", "Our DFT code, r²SCAN single point with density of states (12 atoms, 135 k-points, 1,080-point k-mesh for the density of states): 13 s on 16 vCPUs (AMD EPYC).", "Our DFT code, r²SCAN+SOC single point with density of states (12 atoms, 135 k-points, 1,080-point k-mesh for the density of states): 46 s on 16 vCPUs (AMD EPYC).", "Together these used 36 vCPU-minutes."]}}